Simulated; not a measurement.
{"title": "The residual resistivity of Mo3Si (A15) with Si on sites of Mo, 12.0 for each 100 of all its sites, which is 16% of its Mo sites", "composition, at.%": {"Si": 37.0, "Mo": 63.0}, "the perfect crystal": "Mo3Si (A15), Pm-3n (223)", "series": ["The residual resistivity of Mo3Si (A15) with Si on sites of Mo", "The residual resistivity of Mo3Si (A15) with defects, about 12 for each 100 of all the crystal's sites", "The residual resistivity of silicides with Si on sites of the other element, about 12 for each 100 of all the crystal's sites"], "method": "The Kubo–Greenwood formula, summed by our own script on the levels and velocities of plane-wave PAW DFT in VASP 6.6.1, in r²SCAN, PBEsol and LDA, all on structures that PBEsol relaxed at 400 eV on 2×2×2 k-points. Each method has one self-consistent run on each cell, on 8 other inequivalent k-points, at 400 eV, with a Gaussian smearing of 0.1 eV and the PBE PAW datasets Si and Mo. The runs have no spin, and no moments were tried. A periodic cell conducts perfectly by itself, so each one's conductivity, as a mean over directions, was summed with an added scattering rate η of 0.1 to 0.5 eV (a Lorentzian's half width), and fitted to 1/(ρ + aη) + cη. The result is the cells' mean ρ, and the extrapolation is our own. The atoms are at rest, so it leaves out phonons, as well as grain boundaries, surfaces, spin–orbit coupling and localisation beyond the cell.", "structures found by": "Three supercells of different shapes each had 48 Si and 144 Mo sites. In each, 23 random Mo atoms were replaced by Si. Each cell was shaken and relaxed on the learned potential PET-MAD, and PBEsol then relaxed its atoms and its cell. The disorder is frozen in, and wasn't annealed. We didn't calculate whether the crystal would hold so much, or would hold it in this form, so a real film may instead have other defects, clusters or a second phase.", "our tests": "We compared about 680 of our results with about 3 defects for each 100 sites, in PBEsol, with the dilute limit by another method and program, which they needn't match exactly. In hosts with ample carriers, about 530 defects with no spin gave a median of 0.99 times that limit, with four fifths between 0.78 and 1.22 times, and all between 0.3 and 2.5. Another 70 weak scatterers, whose limit is under 5 µΩ·cm, gave 0.8 to 2.3 times, and 34 that were run with spin 0.2 to 1.9. In semimetals and other hosts with few carriers, 46 gave 0.1 to 3.3 times. That leaves out the cases that we call unresolved and ten whose guests lay in another place, and no larger amount was compared. The functionals share these errors, so their spread is no bound on them.", "lab check": "This method narrowly passed its lab check on crystals. r²SCAN (or PBEsol, for three with moments) was off by a factor of 1.32 on average, where our limit for passing is 1.35, against the measured residual resistivities of 21 crystals with 2 to 26% of vacancies or solutes. It gave 0.6 to 1.3 times the measured value, but 3.5 times for one nitride whose perfect crystal is unstable. It put in the right order all ten pairs that differ only in amount, and whose measured values differ by over 20%. None had interstitials or exchanged atoms, and none was of NiAl, TiN, Ru, Mo, Rh or Ir.", "results": {"r²SCAN": {"the residual resistivity, in µΩ·cm": 120, "the same from each cell alone, µΩ·cm": [123, 114, 124], "the same from η of 0.2 to 0.6 eV, µΩ·cm": 122, "the same for the perfect crystal, which should give zero, µΩ·cm": 2.9, "states at the Fermi level, per eV and atom": 0.5, "the perfect crystal's states there": 0.41}, "PBEsol": {"the residual resistivity, in µΩ·cm": 118, "the same from each cell alone, µΩ·cm": [121, 113, 119], "the same from η of 0.2 to 0.6 eV, µΩ·cm": 119, "the same for the perfect crystal, which should give zero, µΩ·cm": 3.2, "states at the Fermi level, per eV and atom": 0.53, "the perfect crystal's states there": 0.43}, "LDA": {"the residual resistivity, in µΩ·cm": 117, "the same from each cell alone, µΩ·cm": [120, 112, 119], "the same from η of 0.2 to 0.6 eV, µΩ·cm": 118, "the same for the perfect crystal, which should give zero, µΩ·cm": 3.2, "states at the Fermi level, per eV and atom": 0.54, "the perfect crystal's states there": 0.43}}, "the methods' range, as % of their mean": 3, "the resistivity over the number of defects for each 100 of all the sites, µΩ·cm": {"r²SCAN": 10, "PBEsol": 9.9, "LDA": 9.8}, "each element's rough share of the states at the Fermi level within the atoms' spheres, in r²SCAN, %": {"Si": 5, "Mo": 95}, "the relaxed cells, in PBEsol": {"density, g/cm³": 8.29, "the perfect crystal's density, g/cm³": 9.2, "swelling over the perfect crystal with as many sites, % by volume (unsure by 0.5 points or more)": -0.4, "the largest principal strain of any cell against the perfect crystal, at equal volumes, % (unsure by up to 2 points)": 1.0, "rms move of the atoms from their sites, Å": 0.15, "shortest and typical distance from an atom of the first element to the nearest of the second, Å": {"Si–Si": [2.31, 2.59], "Si–Mo": [2.35, 2.61], "Mo–Mo": [2.37, 2.44]}}, "the first cell": {"vectors, Å": [[0.039, -9.719, -9.656], [-0.003, -9.719, 9.656], [-14.512, 0.027, 0.032]], "atoms, Å": [["Si", -7.23, -12.15, 2.45], ["Si", -9.57, -14.45, -0.02], ["Si", -7.32, -7.26, -2.36], ["Si", -9.63, -9.71, -4.81], ["Si", -9.79, -7.07, -1.19], ["Si", -7.26, -7.25, 2.44], ["Si", -9.67, -9.67, 0.01], ["Si", -7.23, -16.92, -2.35], ["Si", -9.66, -9.7, 4.88], ["Si", -6.05, -9.43, 7.15], ["Si", -7.26, -2.37, -2.35], ["Si", -9.66, -4.85, -4.79], ["Si", -5.97, -4.93, -2.65], ["Si", -7.07, -12.08, -7.16], ["Si", -9.68, -4.75, 0.03], ["Si", -9.31, -2.3, 1.24], ["Si", -7.29, -12.15, -2.33], ["Si", -9.63, -14.55, -4.79], ["Si", -9.93, -12.05, -1.19], ["Si", -7.25, -16.99, 2.41], ["Si", -9.73, -19.4, 0.02], ["Si", -9.55, -16.69, 1.25], ["Si", -7.45, -18.19, 0.02], ["Si", -2.39, -12.15, 2.46], ["Si", -4.81, -14.57, 0.01], ["Si", -3.55, -14.51, 2.26], ["Si", -2.4, -7.3, -2.42], ["Si", -4.89, -9.63, -4.71], ["Si", -2.04, -8.63, -5.05], ["Si", -2.4, -7.31, 2.49], ["Si", -4.84, -9.67, 0.05], ["Si", -2.55, -6.11, 0.34], ["Si", -2.37, -7.42, 7.28], ["Si", -4.79, -9.76, 4.91], ["Si", -1.27, -9.97, 7.13], ["Si", -2.39, -2.52, -2.42], ["Si", -4.77, -14.59, 4.7], ["Si", -4.91, -1.96, -1.18], ["Si", -3.61, -4.81, -2.36], ["Si", -2.4, -2.49, 2.22], ["Si", -4.86, -4.84, 0.13], ["Si", -2.5, -12.21, -2.29], ["Si", -4.79, -14.56, -4.74], ["Si", -2.65, -10.95, -4.58], ["Si", -2.23, -13.31, -4.95], ["Si", -3.6, -14.95, -2.32], ["Si", -2.34, -16.98, 2.4], ["Si", -4.74, -9.62, -9.44], ["Si", -5.06, -7.28, -5.96], ["Si", -12.05, -12.12, 2.38], ["Si", -0.04, -14.53, -0.07], ["Si", -13.29, -14.39, 2.6], ["Si", -12.13, -7.28, -2.41], ["Si", -14.34, -9.74, -4.91], ["Si", -12.06, -7.26, 2.42], ["Si", -0.01, -9.73, -0.07], ["Si", -14.31, -7.32, 1.2], ["Si", -12.14, -7.29, 7.24], ["Si", -0.01, -9.72, 4.8], ["Si", -12.11, -12.11, 7.26], ["Si", -0.01, -4.94, -4.84], ["Si", -13.29, -4.83, -2.32], ["Si", -11.91, -2.41, 2.32], ["Si", -0.06, -4.91, -0.03], ["Si", -14.07, -12.2, -6.07], ["Si", -12.17, -12.15, -2.47], ["Si", -14.5, -4.9, 4.83], ["Si", -12.04, -17.01, 2.41], ["Si", -0.03, -9.79, 9.53], ["Si", -0.07, -17.25, 1.15], ["Si", -11.85, -15.77, -0.11], ["Mo", -9.65, -12.12, 1.17], ["Mo", -9.65, -12.13, 3.65], ["Mo", -7.24, -10.92, 0.05], ["Mo", -7.18, -13.34, 0.05], ["Mo", -5.94, -14.58, 2.45], ["Mo", -8.42, -14.53, 2.45], ["Mo", -9.68, -7.26, -3.56], ["Mo", -7.22, -6.03, -4.8], ["Mo", -7.26, -8.49, -4.77], ["Mo", -6.08, -9.67, -2.34], ["Mo", -8.47, -9.71, -2.38], ["Mo", -9.65, -7.27, 1.17], ["Mo", -9.66, -7.27, 3.64], ["Mo", -7.25, -6.03, 0.02], ["Mo", -7.24, -8.48, 0.04], ["Mo", -6.05, -9.7, 2.47], ["Mo", -8.45, -9.7, 2.44], ["Mo", -9.68, -7.27, 6.05], ["Mo", -9.68, -17.0, -1.11], ["Mo", -7.25, -6.06, 4.87], ["Mo", -7.25, -8.48, 4.86], ["Mo", -8.41, -9.67, 7.32], ["Mo", -9.68, -12.12, 6.06], ["Mo", -9.7, -2.37, -1.1], ["Mo", -7.23, -10.9, 4.9], ["Mo", -7.23, -13.32, 4.86], ["Mo", -8.36, -4.79, -2.35], ["Mo", -9.61, -12.14, -6.06], ["Mo", -7.17, -1.11, 0.08], ["Mo", -7.21, -3.58, 0.08], ["Mo", -6.06, -4.84, 2.5], ["Mo", -8.45, -4.81, 2.43], ["Mo", -9.62, -12.16, -3.54], ["Mo", -7.24, -10.92, -4.77], ["Mo", -7.22, -13.35, -4.79], ["Mo", -5.92, -14.53, -2.38], ["Mo", -8.4, -14.57, -2.39], ["Mo", -9.65, -7.25, -6.06], ["Mo", -7.17, -15.83, 0.05], ["Mo", -5.89, -9.66, -7.11], ["Mo", -8.36, -9.69, -7.22], ["Mo", -4.79, -12.14, 1.29], ["Mo", -4.83, -12.12, 3.69], ["Mo", -2.44, -10.88, 0.04], ["Mo", -2.42, -13.31, 0.04], ["Mo", -1.16, -14.58, 2.38], ["Mo", -4.83, -7.24, -3.59], ["Mo", -4.84, -7.23, -1.17], ["Mo", -2.46, -6.26, -4.82], ["Mo", -1.27, -9.74, -2.56], ["Mo", -3.68, -9.72, -2.36], ["Mo", -4.84, -7.27, 1.26], ["Mo", -4.84, -7.29, 3.66], ["Mo", -2.4, -8.45, -0.01], ["Mo", -1.22, -9.71, 2.41], ["Mo", -3.65, -9.71, 2.44], ["Mo", -4.84, -7.29, 6.07], ["Mo", -4.77, -17.0, -1.11], ["Mo", -2.43, -6.02, 4.86], ["Mo", -2.41, -8.5, 4.85], ["Mo", -3.68, -9.73, 7.31], ["Mo", -4.77, -12.35, 6.17], ["Mo", -2.42, -10.97, 4.86], ["Mo", -2.4, -13.45, 4.83], ["Mo", -1.14, -4.95, -2.51], ["Mo", -4.8, -2.46, 1.17], ["Mo", -4.66, -12.17, -5.96], ["Mo", -2.45, -1.24, -0.06], ["Mo", -2.46, -3.79, -0.09], ["Mo", -1.2, -4.86, 2.43], ["Mo", -3.63, -4.86, 2.49], ["Mo", -4.86, -12.06, -3.55], ["Mo", -4.85, -12.1, -1.13], ["Mo", -1.29, -14.52, -2.51], ["Mo", -4.68, -16.99, 1.35], ["Mo", -2.39, -15.76, -0.03], ["Mo", -2.34, -18.24, 0.02], ["Mo", -1.08, -9.73, -7.34], ["Mo", -3.44, -9.87, -7.0], ["Mo", -0.02, -12.12, 1.16], ["Mo", 0.01, -12.18, 3.59], ["Mo", -12.12, -10.95, -0.02], ["Mo", -12.17, -13.4, -0.01], ["Mo", -10.91, -14.58, 2.36], ["Mo", 0.01, -7.39, -3.7], ["Mo", -0.03, -7.35, -1.2], ["Mo", -12.06, -6.06, -4.81], ["Mo", -12.04, -8.5, -4.84], ["Mo", -10.91, -9.73, -2.41], ["Mo", -13.32, -9.73, -2.42], ["Mo", -0.01, -7.31, 3.53], ["Mo", -12.07, -6.06, -0.01], ["Mo", -12.11, -8.51, 0.01], ["Mo", -10.87, -9.7, 2.41], ["Mo", -13.31, -9.71, 2.42], ["Mo", -0.02, -7.29, 6.01], ["Mo", -14.47, -16.87, -1.16], ["Mo", -12.08, -6.07, 4.83], ["Mo", -12.09, -8.49, 4.84], ["Mo", -10.92, -9.68, 7.26], ["Mo", -13.41, -9.7, 7.23], ["Mo", -0.01, -12.17, 6.0], ["Mo", -0.02, -2.51, -1.22], ["Mo", -12.09, -10.91, 4.83], ["Mo", -12.09, -13.33, 4.82], ["Mo", -10.91, -4.81, -2.38], ["Mo", -0.03, -2.46, 1.23], ["Mo", -12.15, -1.18, 0.0], ["Mo", -12.16, -3.61, 0.0], ["Mo", -10.86, -4.86, 2.42], ["Mo", -13.28, -4.83, 2.42], ["Mo", -0.19, -12.09, -3.83], ["Mo", -0.03, -12.14, -1.28], ["Mo", -12.0, -10.93, -4.84], ["Mo", -12.04, -13.37, -4.85], ["Mo", -10.87, -14.56, -2.36], ["Mo", -13.32, -14.52, -2.45], ["Mo", -14.43, -7.27, -6.12], ["Mo", -12.16, -18.15, 0.02], ["Mo", -10.8, -9.66, -7.23], ["Mo", -13.2, -9.78, -7.28]]}, "run_times": ["relaxations with the learned potential PET-MAD, and not DFT, 4 runs (192 atoms): 28 to 2,211 s each on 4 vCPUs (AMD EPYC, Intel Xeon).", "PBEsol relaxation, in VASP, 8 runs (192 atoms): 660 to 4,102 s each on 32 vCPUs (AMD EPYC, Intel Xeon).", "r²SCAN single point with optical matrix elements, in VASP, 6 runs (192 atoms): 1,639 to 3,085 s each on 32 vCPUs (AMD EPYC, Intel Xeon).", "PBEsol single point with optical matrix elements, in VASP, 6 runs (192 atoms): 1,193 to 2,538 s each on 32 vCPUs (AMD EPYC, Intel Xeon).", "LDA single point with optical matrix elements, in VASP, 6 runs (192 atoms): 816 to 1,724 s each on 32 vCPUs (AMD EPYC, Intel Xeon)."]}